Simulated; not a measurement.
{"formula": "CuCoTeO6", "space_group": "Pc", "property": "relaxed structure and formation energy", "method": {"name": "r²SCAN+U (U = 2.3 eV on Co)", "program": "dft", "known_error": "On oxides and halides with a U in our tests, it missed measured formation enthalpies by 0.03 eV per atom and volumes by 1% on average. Its competing phases and elements may have used any of our builds. Put on one zero, their energies agreed within 0.13 meV per atom in nine of ten, but about one magnetic run in fifty ended in another state."}, "notes": ["A learned potential took the relaxation's first steps, and DFT finished it. No distortion of lower symmetry was looked for, except any that an order of spins or orbitals brings, so the crystal may be unstable against one.", "The values with spin–orbit coupling rest on a further run, with no atom moved and the spins started along c. All the others leave it out.", "The hull is built from a list of measured and predicted phases of these elements, in the same method. Most of those were relaxed by a learned potential and then loosely by DFT, which in a few left the potential's cell as it was.", "The energies of the metals with a U, and of O₂, F₂ and Cl₂, each have a shift that is fitted to measured formation enthalpies.", "A label such as O1 counts that element's sites, in the structure's order.", "The formation energy is relative to fcc Cu, Co's fitted energy, trigonal Te and O₂'s fitted energy.", "Our list of phases has no other structure of this formula, so none was compared.", "r²SCAN binds monovalent Cu in oxides too weakly against divalent Cu and the metal, by about 0.1 eV for each Cu atom in our test against measurement. So it makes Cu₂O unstable against CuO and Cu, though the real one is stable.", "Its gap is called direct or indirect in the zone of the magnetic cell, which is twice as large as the crystal's primitive cell and folds its bands.", "r²SCAN+U can choose the wrong magnetic order, or give one to a crystal that really has none."], "caution": "Some of these results are doubtful; see the notes after them.", "values": {"formation_energy_eV_per_atom": -1.023, "energy_above_hull_meV_per_atom": 11, "band_gap_eV": 0.81, "gap_is_direct": false, "least_direct_gap_eV": 0.88, "density_g_per_cm3": 6.4, "volume_Å3_per_atom": 9.98, "magnetic_order": "antiferromagnetic", "kind_of_order_is_decided_in_this_method": true, "net_moment_μB_per_formula_unit": 0.0, "formation_energy_with_spin_orbit_eV_per_atom": -1.016, "band_gap_with_spin_orbit_eV": 0.8, "dimensions_of_bonding": 3, "is_polar": true, "nearest_neighbours_Å": {"Co–O": 1.9, "Te–O": 1.92, "Cu–O": 1.94}, "neighbours": {"Cu": "6 O at 1.94 to 1.97 Å [CuO₆ octahedron, angles 79 to 101°]", "Co": "6 O at 1.90 to 1.93 Å [CoO₆ octahedron, angles 79 to 101°]", "Te": "6 O (2 at 1.92, 2 at 1.93 and 2 at 1.94 Å) [TeO₆ octahedron, angles 78 to 100°]", "O1, O2, O3, O4, O5 and O6": "1 Te at 1.92 to 1.94 Å, 1 Co at 1.90 to 1.93 Å and 1 Cu at 1.94 to 1.97 Å"}, "shortest_distances_of_other_pairs_Å": {"Cu–Co": 2.96}, "lowest_mixture_of_other_formulas": [{"formula": "CoTeO4", "space_group": "P2_1/c", "share_of_atoms": 0.667, "formation_energy_eV_per_atom": -1.258, "structure_is_from": "the Materials Project"}, {"formula": "Cu3O4", "space_group": "P2_1/c", "share_of_atoms": 0.259, "formation_energy_eV_per_atom": -0.753, "structure_is_by_analogy": true}, {"formula": "O2", "share_of_atoms": 0.074}], "energy_above_that_mixture_meV_per_atom": 11}, "structure": {"cell": {"a": 4.482, "b": 4.497, "c": 9.972, "beta": 116.64}, "sites": [["Cu", "2a", 0, 0.2505, 0], ["Co", "2a", 0.3322, 0.2498, 0.3323], ["Te", "2a", 0.6652, 0.2497, 0.6666], ["O", "2a", 0.0248, 0.0517, 0.8301], ["O", "2a", 0.3016, 0.4367, 0.4981], ["O", "2a", 0.3643, 0.0587, 0.1689], ["O", "2a", 0.6264, 0.4419, 0.8304], ["O", "2a", 0.6879, 0.0583, 0.4984], ["O", "2a", 0.97, 0.442, 0.169]], "relaxed_in": "r²SCAN+U (U = 2.3 eV on Co)", "before_relaxation": {"source": "a calculated one from the Alexandria database", "space_group": "P4_2nm", "cell": {"a": 4.541, "c": 9.039}, "sites": [["Cu", "2a", 0, 0, 0], ["Co", "2a", 0, 0, 0.3323], ["Te", "2a", 0, 0, 0.666], ["O", "4c", 0.1893, 0.1893, 0.4958], ["O", "4c", 0.1928, 0.1928, 0.1708], ["O", "4c", 0.2004, 0.2004, 0.8301]]}}, "notes_on_the_results": {"notes": ["The crystal's structure is within 0.1 Å of space group P4_2nm.", "The crystal's relaxation began in space group P4_2nm with 18 atoms in the primitive cell, and didn't keep that symmetry.", "Through its 6 O, Cu shares edges with 1 Co and 1 Te, and corners with 4 Co and 4 Te. Through its 6 O, Co shares edges with 1 Cu and 1 Te, and corners with 4 Cu and 4 Te. Through its 6 O, Te shares edges with 1 Cu and 1 Co, and corners with 4 Cu and 4 Co.", "A non-collinear magnetic order, of which none was calculated, is likely to be lower.", "Against the structure on which the magnetic orders were first compared, the lowest one's relaxation strains the crystal by up to 1.1% and shifts atoms by up to 0.11 Å.", "Occupations of the d shells' natural orbitals, out of 1 for each spin, with U = 2.3 eV on Co: Co, majority 0.99 × 3, 0.33, 0.28 and minority 0.99 × 2, 0.98, 0.32, 0.28.", "The crystal has moments on Cu, which has no U, and in our tests on such compounds the gap in r²SCAN+U was typically a third of HSE06's."]}, "run_times": {"relaxation_and_ground_state": ["The learned potential PET-OMat, first guess at the structure, which DFT may not use (18 atoms): 9 s on 4 vCPUs (AMD EPYC).", "r²SCAN+U single point, 11 runs (18 atoms): from 17 s (100 k-points, light settings) to 35 s (75 k-points, spin-polarised) on 4 vCPUs (AMD EPYC), summing to 5.2 min.", "r²SCAN+U single point, 19 runs (spin-polarised): from 17 s (18 atoms, 100 k-points, light settings) to 2.5 min (72 atoms, 40 k-points, light settings) on 16 vCPUs (AMD EPYC), summing to 14 min.", "r²SCAN+U search for the lowest filling of the orbitals, 2 runs (18 atoms, 18 k-points, spin-polarised, light settings): 1.7 to 4.9 min each on 4 vCPUs (AMD EPYC).", "r²SCAN+U relaxation, 9 runs (spin-polarised): from 20 s (18 atoms, 100 k-points, 2 steps) to 1.8 min (36 atoms, 72 k-points, 6 steps) on 16 vCPUs (AMD EPYC), summing to 8.4 min.", "r²SCAN+U single point with band energies, 3 runs (36 atoms, spin-polarised): from 37 s (45 k-points, bands at 14 k-points) to 2.9 min (108 k-points, bands at 130 k-points) on 16 vCPUs (AMD EPYC), summing to 4.5 min.", "r²SCAN+U+SOC single point with band energies (36 atoms, 45 k-points, bands at 14 k-points): 13 min on 16 vCPUs (AMD EPYC).", "Together these used 11 vCPU-hours."]}}